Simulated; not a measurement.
{"formula": "Sr2ZnRuO6", "space_group": "C2/m", "property": "dielectric response", "method": {"name": "PBEsol+U (U = 3.5 eV on Ru) perturbation theory, at 0 K", "program": "dft", "known_error": "In our tests of PBEsol on magnetic insulators, nearly all with a U, the electronic permittivity was typically 17% above the measured one (17 crystals, whose mean errors ran from 5 to 40%), and the static one typically 15% off, mostly too high, and at worst by about 43% (19, many measured at room temperature), but no tested crystal had a moment on a 4d or 5d metal."}, "notes": ["HSE06, or a U, can also open a gap in a crystal that is really a metal, and an insulator's response then doesn't apply to it.", "The remaining notes are on the crystal's structure and ground state.", "Without a U, r²SCAN can turn an insulating oxide or halide with moments into a metal.", "r²SCAN can give a metal moments that are too large, or that the real one lacks, and can choose the wrong order."], "caution": "Some of these results are doubtful; see the notes after them.", "values": {"static_permittivity": null, "electronic_permittivity": null, "ionic_permittivity": null, "refractive_index": null, "principal_refractive_indices": null, "birefringence": null, "reflectance_below_the_gap": null, "electronic_polarisability_Å3_per_formula_unit": null, "static_permittivity_tensor": null, "electronic_permittivity_tensor": null, "born_charges_e": null, "infrared_active_frequencies_cm-1": null, "permittivity_that_each_adds": null, "other_optical_frequencies_cm-1": null, "highest_polar_longitudinal_frequency_cm-1": null}, "structure": {"cell": {"a": 9.626, "b": 5.556, "c": 5.621, "beta": 125.56}, "sites": [["Sr", "4i", 0.2502, 0, 0.7479], ["Zn", "2a", 0, 0, 0], ["Ru", "2d", 0, 0.5, 0.5], ["O", "4i", 0.2591, 0, 0.2064], ["O", "8j", 0.0279, 0.2579, 0.2883]], "relaxed_in": "r²SCAN", "starting_structure": "a calculated one from the Alexandria database"}, "ground_state": {"method": "r²SCAN", "program": "dft", "energy_above_hull_meV_per_atom": 11, "magnetic_order": "ferromagnetic"}, "notes_on_the_results": {"notes": ["No permittivity is given. In r²SCAN the gap is under 0.3 eV, so the crystal was relaxed again in PBEsol+U, with a U of 3.5 eV on Ru. These results are for that crystal, and the structure that is given is the one from which it began. The new cell is 1.2% smaller. In PBEsol+U the crystal has no gap, so it screens a steady field completely.", "The crystal has no gap in r²SCAN, and a separate run found one of 0.61 eV in HSE06.", "The remaining notes are on the crystal's structure and ground state.", "The ground state leaves out spin–orbit coupling, which is strong on Ru, and can change or remove the moments, and with them the order and any gap."]}, "run_times": {"this_property": ["PBEsol+U single point, 8 runs (10 atoms, spin-polarised): from 9 s (48 k-points, light settings) to 20 s (4×4×4 k-mesh) on 4 vCPUs (Intel Xeon), summing to 1.7 min.", "PBEsol+U single point (10 atoms, 700 k-points, spin-polarised): 8 s on 16 vCPUs (AMD EPYC).", "PBEsol+U search for the lowest filling of the orbitals, 2 runs (10 atoms, 3×3×3 k-mesh, spin-polarised, light settings): 8 to 48 s each on 4 vCPUs (Intel Xeon).", "PBEsol+U relaxation (10 atoms, 300 k-points, spin-polarised, 5 steps): 9 s on 16 vCPUs (AMD EPYC).", "PBEsol+U single point with band energies, 2 runs (10 atoms, 700 k-points, spin-polarised): 23 s (bands at 22 k-points) and 35 s (bands at 476 k-points) on 16 vCPUs (Intel Xeon).", "Together these used 31 vCPU-minutes."]}}